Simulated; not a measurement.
{"formula": "Sr2YTaO6", "space_group": "I4/m", "property": "elastic stiffness", "method": {"name": "r²SCAN, from the stresses under small strains with the atoms relaxed, at 0 K", "program": "dft", "known_error": "In our tests of r²SCAN on semiconductors and insulators without moments, the bulk modulus was typically 6% from the measured one (167 crystals), and the shear modulus 4%, mostly too high (57)."}, "notes": ["The values leave out spin–orbit coupling.", "The remaining notes are on the crystal's structure and ground state.", "A real form can lie above another if it is made at high pressure or temperature. DFT can also misrank two forms, as r²SCAN puts rutile above anatase, and hcp Co above bcc.", "In a wide-gap oxide of Ti, V, Nb, Ta, Mo or W, the gap in r²SCAN is typically 0 to 15% below the measured edge of absorption, by our tests."], "caution": "Some of these results are doubtful; see the notes after them.", "values": {"bulk_modulus_GPa": null, "shear_modulus_GPa": null, "young_modulus_GPa": null, "poisson_ratio": null, "elastically_stable": null, "elastic_constants_GPa": null, "density_g_per_cm3": 6.36}, "structure": {"cell": {"a": 5.795, "c": 8.411}, "sites": [["Sr", "4d", 0, 0.5, 0.25], ["Y", "2a", 0, 0, 0], ["Ta", "2b", 0, 0, 0.5], ["O", "4e", 0, 0, 0.2633], ["O", "8h", 0.2029, 0.3278, 0]], "relaxed_in": "r²SCAN", "starting_structure": "a calculated one from the Materials Project"}, "ground_state": {"method": "r²SCAN", "program": "dft", "energy_above_hull_meV_per_atom": 16, "magnetic_order": "none"}, "notes_on_the_results": {"notes": ["A strain of about 1% moves atoms by up to 0.35 Å, and that cell ends about 4 meV per atom below the relaxed crystal. So the crystal is unstable, or only a small barrier keeps it from a lower structure, and there are no reliable elastic constants. Atoms of the site O1, counting that element's sites in the structure's order, move furthest, one of them roughly along [1−10], under the strain ε₃ = −1%, ε₄ = −1.5%, ε₆ = −1.5% (x along a and y in the plane of a and b).", "A linear fit to the stresses all the same gives, in GPa, C₁₁ = 228, C₁₂ = 95.5, C₁₃ = 96.2, C₃₃ = 293, C₄₄ = 30.8, C₆₆ = 111, C₁₆ = −13.8 (atoms relaxed under strains of about 1%, x along a and y in the plane of a and b). Hill's mean of those gives a bulk modulus of 146 GPa and a shear modulus of 57.4 GPa. These numbers may be far off, and don't count as results.", "That fit includes the lower structure's stress, so its numbers aren't this crystal's.", "The remaining notes are on the crystal's structure and ground state.", "The crystal lies 16 meV per atom above another structure of this formula, a measured one (COD 2100266) in space group P2_1/c."]}, "run_times": {"this_property": ["r²SCAN relaxation in a fixed cell for the elastic constants, 4 runs (10 atoms, 5×5×5 k-mesh): from 11 s (4 steps) to 69 s (6 steps) on 4 vCPUs, summing to 2.0 min."]}}